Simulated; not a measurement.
{"formula": "SrPd2Ag", "space_group": "R-3m", "property": "relaxed structure and formation energy", "method": {"name": "r²SCAN", "program": "dft", "known_error": "On alloys and other crystals with few anions or none in our tests, it missed measured formation enthalpies by 0.05 eV per atom and volumes by 1.5% on average. Its competing phases and elements may have used any of our builds. Put on one zero, their energies agreed within 0.13 meV per atom in nine of ten, but about one magnetic run in fifty ended in another state."}, "notes": ["A learned potential took the relaxation's first steps, and DFT finished it. No distortion of lower symmetry was looked for, except any that an order of spins or orbitals brings, so the crystal may be unstable against one.", "The hull is built from a list of measured and predicted phases of these elements, in the same method. Most of those were relaxed by a learned potential and then loosely by DFT, which in a few left the potential's cell as it was.", "In our tests the cohesive energies of 22 transition metals missed by 0.4 eV per atom on average, and a compound carries its elements' errors in proportion.", "The states at the Fermi level are averaged over about 0.1 eV.", "A label such as Sr1 counts that element's sites, in the structure's order.", "The formation energy is relative to fcc Sr (ferromagnetic in r²SCAN, unlike the real metal; the moments lower that metal by about 8 meV per Sr atom), fcc Pd (ferromagnetic in r²SCAN, unlike the real metal; the moments lower that metal by about 10 meV per Pd atom) and fcc Ag.", "Our list of phases has no other structure of this formula, so none was compared."], "structure": {"cell": {"a": 5.599, "c": 26.837}, "sites": [["Sr", "3a", 0, 0, 0], ["Sr", "6c", 0, 0, 0.1378], ["Pd", "18h", 0.1651, 0.8349, 0.2496], ["Ag", "3b", 0, 0, 0.5], ["Ag", "6c", 0, 0, 0.3334]], "relaxed_in": "r²SCAN", "before_relaxation": {"source": "a guess, made by putting other elements into another crystal's structure, and relaxing or resizing it with learned potentials", "space_group": "R-3m", "cell": {"a": 5.583, "c": 26.784}, "sites": [["Sr", "3a", 0, 0, 0], ["Sr", "6c", 0, 0, 0.1378], ["Pd", "18h", 0.165, 0.835, 0.2495], ["Ag", "3b", 0, 0, 0.5], ["Ag", "6c", 0, 0, 0.3334]]}}, "values": {"formation_energy_eV_per_atom": -0.501, "energy_above_hull_meV_per_atom": 1, "cohesive_energy_eV_per_atom": 3.72, "band_gap_eV": 0.0, "states_at_fermi_level_per_eV_per_atom": 0.3, "unenhanced_sommerfeld_coefficient_mJ_per_K2_per_mol_of_atoms": 0.71, "density_g_per_cm3": 8.38, "volume_Å3_per_atom": 20.24, "magnetic_order": "none", "dimensions_of_bonding": 3, "is_polar": false, "nearest_neighbours_Å": {"Pd–Ag": 2.76, "Sr–Pd": 3.15, "Sr–Ag": 3.23}, "neighbours": {"Sr1": "6 Ag at 3.23 Å, 12 Pd at 3.59 Å and 2 Sr at 3.70 Å", "Sr2": "9 Pd (6 at 3.15 and 3 at 3.40 Å), 3 Ag at 3.32 Å and 4 Sr (3 at 3.58 and 1 at 3.70 Å)", "Pd": "3 Ag (2 at 2.76 and 1 at 2.78 Å), 4 Pd (2 at 2.77 and 2 at 2.83 Å) and 5 Sr (2 at 3.15, 1 at 3.40 and 2 at 3.59 Å) [icosahedron]", "Ag1": "6 Pd at 2.76 Å and 6 Sr at 3.32 Å [icosahedron]", "Ag2": "6 Pd (3 at 2.76 and 3 at 2.78 Å), 3 Sr at 3.23 Å and 3 Ag at 3.23 Å"}, "lowest_mixture_of_other_formulas": [{"formula": "Sr3Pd7Ag2", "space_group": "R-3m", "share_of_atoms": 0.5, "formation_energy_eV_per_atom": -0.537, "structure_is_from": "Alexandria"}, {"formula": "SrPd2", "space_group": "Fd-3m", "share_of_atoms": 0.25, "formation_energy_eV_per_atom": -0.661, "structure_is_from": "the Materials Project"}, {"formula": "SrPdAg4", "space_group": "P-6m2", "share_of_atoms": 0.25, "formation_energy_eV_per_atom": -0.274, "structure_is_by_analogy": true}], "energy_above_that_mixture_meV_per_atom": 1}, "notes_on_the_results": {"notes": ["The relaxed crystal is itself among the listed phases, one built by analogy with a form of LiSrPd₂.", "No lower state came from starting with parallel spins."]}, "run_times": {"relaxation_and_ground_state": ["The learned potential PET-MAD, first guess at the structure, which DFT may not use (12 atoms): 11 s on 4 vCPUs (AMD EPYC).", "r²SCAN single point, 5 runs (12 atoms): from 13 s (32 k-points, spin-polarised) to 29 s (196 k-points, spin-polarised, light settings) on 4 vCPUs, summing to 1.7 min.", "r²SCAN relaxation (12 atoms, 196 k-points, 4 steps): 10 s on 16 vCPUs (AMD EPYC).", "r²SCAN single point with band energies (12 atoms, 196 k-points, bands at 98 k-points): 16 s on 16 vCPUs (AMD EPYC).", "Together these used 15 vCPU-minutes."]}}